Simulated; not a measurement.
{"formula": "Ca2Co2SiC", "space_group": "Immm", "property": "optical response and colour of a metal", "method": {"name": "r²SCAN", "program": "dft", "known_error": "In our tests on 21 metals, its reflectance near 633 nm missed the measured one by 4 percentage points in the median, but by 19 to 28 in copper, TiN and AuAl₂, and in an earlier test by 38 in VN."}, "notes": ["The spectrum is that of independent particles, without local fields or spin–orbit coupling. The free electrons' damping isn't calculated, but taken as 0.1 eV. The transitions between bands are smeared by 0.1 eV, and their lifetimes, which would smooth peaks and dips, are left out.", "A reflectance is a flat surface's at normal incidence, and the colour is that of its mirror reflection in daylight. They and ε are means over polarisations. The film is free-standing and has that mean ε, and the sunlight is AM1.5G. The sphere is far smaller than the wavelength, and a value for a range is a mean over photon energy. The dip is the lowest clear local minimum from 390 to 750 nm, and its place is only rough.", "The lowest plasmon is taken as the first energy at which ε₁ rises through zero with an ε₂ under 2, or under 5 if that zero is sharp. The strongest peak of energy loss can lie far higher. Over 8 eV ε₁ often grazes zero, so the plasmon can be many eV wide, and another zero could have counted. Its energy hasn't been tested against measurement.", "The remaining notes are on the crystal's structure and ground state.", "r²SCAN puts the magnetic metals Cr, Fe and Co too low in energy beside many of their compounds, so one that has been made can seem unstable, most of all where that element is among its competing phases."], "values": {"unscreened_plasma_energy_of_free_electrons_eV": 3.65, "least_unscreened_plasma_energy_over_polarisations_eV": 0.73, "polarisation_of_plasmon_and_onset": "along a", "lowest_plasmon_eV": 13.75, "interband_onset_eV": null, "reflectance_percent": {"450 nm": 49, "550 nm": 42, "633 nm": 42, "650 nm": 43}, "permittivity_at_633_nm": {"ε1": 1.1, "ε2": 11}, "dip_in_reflectance": {"wavelength_nm": 570, "reflectance_percent": 42}, "interband_ε2": {"0.5 eV": 35, "0.75 eV": 13, "1 eV": 22, "1.25 eV": 15, "1.5 eV": 13, "2 eV": 10, "3 eV": 8.2, "5 eV": 4.3}, "colour_CIELAB": {"L*": 71, "a*": 2, "b*": -6, "C*": 6}, "sunlight_absorbed_by_an_opaque_piece_percent": 51, "daylight_through_a_10_nm_film_percent": 38, "width_of_hyperbolic_range_eV": 0.56, "absorption_of_a_small_sphere_in_water_um2_per_um3": {"400 to 700 nm": 19, "700 to 1350 nm": 7.4}, "mean_interband_ε2_from_800_to_2500_nm": 17}, "structure": {"cell": {"a": 3.826, "b": 5.958, "c": 8.878}, "sites": [["Ca", "4i", 0, 0, 0.3107], ["Co", "4g", 0, 0.2071, 0], ["Si", "2b", 0, 0.5, 0.5], ["C", "2d", 0.5, 0, 0.5]], "relaxed_in": "r²SCAN", "starting_structure": "a calculated one, made by putting other elements into a structure from the Materials Project or the Crystallography Open Database and relaxing it with the learned potential PET-OMat"}, "ground_state": {"method": "r²SCAN", "program": "dft", "energy_above_hull_meV_per_atom": 10, "magnetic_order": "none"}, "notes_on_the_results": {"notes": ["The free electrons' plasma energy is 3.65 eV (4.7 along a, 4.2 along b and 0.7 along c). The plasmon is given for light polarised along a, where the crystal conducts best. That polarisation's ε₁ first rises through zero at 3.87 eV, but with an ε₂ of 2.9 that is too damped to count as a plasmon. With such a loss a zero counts only if its width is under a fifth of its energy, and this one's width is 0.98 eV. The lowest zero that is sharp, or has little loss, is the plasmon at 13.75 eV. By axis, the lowest plasmons are: none under 8 eV (a zero at 3.87 eV is too damped) along a, 4.10 eV (a zero at 0.77 eV is too damped) along b and none under 8 eV (a zero at 0.12 eV is too damped) along c.", "Up to 8 eV, the mean ε₂ of the transitions between bands has local peaks of 22 at 1.0 eV, 14 at 2.5 eV and 5.7 at 5.7 eV. For light polarised along a, the ε₂ of the transitions between bands is already over 1 at 0.3 eV, the lowest energy that is looked at, so no onset is given. A clear window, in which it stays under 1 just above the plasmon, is looked for only where the plasmon lies under 5 eV.", "At 633 nm, by axis, ε is −4.7 + 14i along a, 1.4 + 14i along b and 6.4 + 5.3i along c. Depending on the polarisation, it reflects 55% along a, 45% along b and 26% along c, a contrast of 29 points.", "Between 0.5 and 5 eV, a small sphere of it in water absorbs with its most prominent peak at 3.82 eV, where its cross-section for each volume is 69 μm² per μm³ and ε is −3.2 + 3.4i for the polarisation that absorbs most. The sphere's plasmon needs ε₁ near −3.5 and a small ε₂.", "From 0.41 eV to 0.97 eV the crystal is hyperbolic: ε₁ is negative for one polarisation and positive for another, and in both larger in size than ε₂. The loss matters least at 0.76 eV, where ε is −44 + 20i along a, −1.0 + 25i along b and 14 + 4.0i along c. Its lower end is set by the positive ε₁, and just beyond it ε is 8.6 + 8.8i along c. Its upper end is set by the positive ε₁, and just beyond it ε is 12 + 13i along c."]}, "run_times": {"this_property": ["r²SCAN single point with independent-particle optics (6 atoms, 576 k-points, 51 empty bands, k·p interpolation between the k-points): 12 min on 4 vCPUs (AMD EPYC)."]}}